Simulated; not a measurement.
{"title": "The binding of Mn–N pairs in fcc-Co", "host": {"structure": "face-centred cubic", "space_group": "Fm-3m (225)", "sites_in_the_supercell": 108, "its_shortest_side_Å": 10.5}, "method": "Plane-wave PAW DFT in VASP 6.6.1, at 0 K and with no zero-point energy, in one periodic supercell of the ideal crystal. The learned potential PET-MAD proposed starts, and r²SCAN relaxed them. PBEsol and RPBE are single points on those structures, scaled to each one's own volume, and might themselves prefer others. All three share r²SCAN's corrections for a denser k-mesh and for elastic images. Relaxations were at a fixed lattice, at 420 eV on a 2×2×2 shifted mesh. The pairs' began shaken, and any symmetry that they nearly ended with was then made exact. The guests' values are from final single points at 500 eV, on a 4×4×4 shifted mesh, with Gaussian smearing of 0.2 eV extrapolated to none. The denser mesh is 6×6×6 shifted, with r²SCAN's density held, so VASP warns of its stress and forces, which aren't used. The potential relaxed 33 placings of the pair, and r²SCAN 3 of those: the nearest few, and the potential's lowest. So a lower form, or a bound one further apart, can have been missed. Sites are compared without the correction for images, with a replaced atom going to the bulk. The host is ferromagnetic, and a negative moment is opposed to it. Alone, Mn started with a moment each way. In a pair, each moment started the way that was lower alone.", "definitions": "A binding energy is the total energy of the two lone guests' cells, less that of the pair's cell and the perfect one, so it's positive where they attract. It's corrected for each cell's elastic energy with its periodic images, by point dipoles in an anisotropic continuum, from r²SCAN's stresses and stiffness in all three methods. Each guest is on the site that r²SCAN found lowest for it alone, of those listed as tried, and may shift in a pair. Only the lowest place of each sort is given, and another, such as a second kind of void, can lie within 0.03 eV. The host lacks only the atoms that the guests replace. No further vacancy, antisite or third guest takes part, and nothing precipitates, though any of those may lie far lower. Spins are collinear, with no spin–orbit coupling. A relaxation volume is that by which the free crystal would swell, and a moment is that in the atom's own sphere. A guest's neighbours are the host's atoms up to 0.35 Å beyond its nearest. A lone guest's offset of under 0.1 Å from its site may only be left from a shaken start.", "lab_check": "Pairs of a substitutional and an interstitial guest missed our mark against measurements. For O with Ti, V and Ta in Nb, r²SCAN binds too weakly by 0.19, 0.14 and 0.24 eV (27, 25 and 80%), so its mean error is 37% of their mean binding, where the mark was 30%. The signs and the order are right. Those measurements (Lauf and Altstetter, Acta Metall. 27, 1979) rest on a model of trapping in alloys of a few per cent. No other host, and no interstitial but O, was checked.", "known_errors": "The cell's size is probably the largest error. Going from 108 to 256 atoms moved r²SCAN's binding energy of the closest pair by 0.004 eV (2%) for Al–Al in Cu and 0.005 (10%) for Cu–Cu in Al, but by 0.08 (48%) for Ti–O in Al, whose greatest fell by 0.06 (60%). So one of under about 0.1 eV may be the cell's, even where the methods agree. Relaxing at the coarser settings can leave 0.02 eV, which is 20% of a weak binding of 0.1 eV. In five cases, denser meshes moved r²SCAN's by up to 0.024 eV (at most 14% of a case's largest), and the other two methods', with the shared correction, by up to 0.04 (at most 42%). In two, a higher cutoff with harder datasets moved them by up to 0.008 eV (5%). Those tests moved a lone guest's relaxation volume by up to 1.3 Å³ (20%). A harder search with the same potential, from another seed, found no lower pair in 6 of 6 cases. All these tests were in Al or Cu, but for one of the self-consistent mesh in Mo. Halving the smearing moves a binding energy by 0.005 eV on average (5% of a weak one), and by up to 0.025. No second code has repeated these values.", "host's_volume_per_atom_Å³": {"r²SCAN": 10.84, "PBEsol": 10.37, "RPBE": 11.2}, "lone_guests_in_r²SCAN": {"Mn": {"site": "in place of Co", "neighbours_Å": "12 Co at 2.53", "off_its_site_Å": 0.0, "Bader_charge": 0.49, "moment_μB": 3.44, "relaxation_volume_Å³": 2.7, "principal_elastic_dipoles_eV": [3.6, 3.6, 3.6]}, "N": {"site": "between the sites", "other_sites_tried_eV_above_it": {"off-centre in a vacancy of Co": 1.12}, "neighbours_Å": "6 Co at 1.87", "Bader_charge": -1.22, "moment_μB": -0.03, "relaxation_volume_Å³": 6.6, "principal_elastic_dipoles_eV": [8.6, 8.6, 8.6]}}, "pairs": [{"distance_Å": 1.91, "binding_energy_eV": {"r²SCAN": 0.325, "PBEsol": 0.294, "RPBE": 0.24}, "of_which_the_corrections_eV": {"for_images": 0.008, "to_the_densest_mesh": 0.002}, "r²SCAN": {"shared_neighbours": 4, "change_in_relaxation_volume_Å³": -0.1, "host's_largest_move_Å": 0.13, "Mn": {"neighbours_Å": "4 Co at 2.48, 4 Co at 2.55, 4 Co at 2.64", "off_its_site_Å": 0.1, "Bader_charge": 0.63, "moment_μB": 3.21}, "N": {"neighbours_Å": "1 Co at 1.84, 4 Co at 1.88", "Bader_charge": -1.25, "moment_μB": -0.09}}}, {"distance_Å": 3.07, "binding_energy_eV": {"r²SCAN": 0.073, "PBEsol": 0.033, "RPBE": 0.038}, "of_which_the_corrections_eV": {"for_images": 0.009, "to_the_densest_mesh": 0.002}, "r²SCAN": {"shared_neighbours": 3, "change_in_relaxation_volume_Å³": 0.0, "host's_largest_move_Å": 0.12, "Mn": {"neighbours_Å": "3 Co at 2.51, 9 Co at 2.54", "off_its_site_Å": 0.03, "Bader_charge": 0.51, "moment_μB": 3.49}, "N": {"neighbours_Å": "3 Co at 1.86, 3 Co at 1.88", "Bader_charge": -1.21, "moment_μB": -0.02}}}, {"distance_Å": 3.96, "binding_energy_eV": {"r²SCAN": -0.006, "PBEsol": -0.007, "RPBE": -0.014}, "of_which_the_corrections_eV": {"for_images": 0.008, "to_the_densest_mesh": 0.002}, "r²SCAN": {"shared_neighbours": 1, "change_in_relaxation_volume_Å³": 0.2, "host's_largest_move_Å": 0.13, "Mn": {"neighbours_Å": "1 Co at 2.45, 1 Co at 2.51, 4 Co at 2.52, 2 Co at 2.53, 4 Co at 2.54", "off_its_site_Å": 0.02, "Bader_charge": 0.5, "moment_μB": 3.43}, "N": {"neighbours_Å": "1 Co at 1.86, 5 Co at 1.87", "Bader_charge": -1.21, "moment_μB": -0.04}}}], "greatest_binding_energy_of_these_eV": {"r²SCAN": 0.325, "PBEsol": 0.294, "RPBE": 0.24}, "the_methods'_agreement": {"the_closest_form": "attracts in r²SCAN, PBEsol and RPBE", "each_method's_lowest_form": "attracts in r²SCAN, PBEsol and RPBE", "methods_that_prefer_another_form_than_r²SCAN's_by_over_0.02_eV": "none"}, "pairing_constant": {"about": "The number of pairs over the product of the lone guests' numbers, all three counted per host atom, in a dilute solution at equilibrium. It's summed over the listed forms that bind, each by its number of orientations, and has no vibrational or magnetic entropy, so it's good only to an order of magnitude at best. It's less sure where a lone guest rattles on its site, as F does in Cu, whose 24 orientations could as well count as one. The guests may not move fast enough to reach it.", "log10_at_100_°C": {"r²SCAN": 5.2, "PBEsol": 4.7, "RPBE": 4.0}, "log10_at_400_°C": {"r²SCAN": 3.2, "PBEsol": 3.0, "RPBE": 2.6}}, "atoms_near_r²SCAN's_lowest_pair_Å": "Mn 0.00 0.00 0.00; N 0.00 1.91 0.00; Co 0.00 3.74 0.00; Co -1.88 1.86 0.00; Co 0.00 1.86 1.88; Co 1.88 1.86 0.00; Co 0.00 1.86 -1.88; Co -1.80 -1.70 0.00; Co 0.00 -1.70 1.80; Co 1.80 -1.70 0.00; Co 0.00 -1.70 -1.80; Co -1.80 0.08 1.80; Co 1.80 0.08 1.80; Co -1.80 0.08 -1.80; Co 1.80 0.08 -1.80; Co -1.78 3.63 1.78; Co 1.78 3.63 1.78; Co -1.78 3.63 -1.78; Co 1.78 3.63 -1.78; Co 0.00 -3.40 0.00", "doubts": ["r²SCAN overstates cobalt's moment, which may shift these energies. In this host it often binds close pairs with C or N far more strongly than the other two methods, by enough to change the sign.", "Some of these results are doubtful; see the notes after them."], "notes_on_the_results": {"doubts": ["The methods' moments differ by over 1 μB in the pair at 1.91 Å. r²SCAN tends to overstate moments in metals, but any of them may also have missed its lowest state."]}, "run_times": ["a reference's energy against its size, by r²SCAN in VASP (1 atoms): 170 s on 32 vCPUs (AMD EPYC).", "a reference's energy against its size, by PBEsol in VASP (1 atoms): 71 s on 32 vCPUs (AMD EPYC).", "a reference's energy against its size, by RPBE in VASP (1 atoms): 87 s on 32 vCPUs (AMD EPYC).", "a relaxation by r²SCAN at the quick settings, in VASP, 11 runs (108 to 109 atoms): 1,500 to 14,259 s each on 32 vCPUs (AMD EPYC, Intel Xeon).", "the strained host, for its stiffness, by r²SCAN in VASP, 6 runs (1 atoms): 1,172 to 3,256 s each on 32 vCPUs (AMD EPYC).", "tests of the perfect cell for a distortion and a moment, by r²SCAN in VASP (108 atoms): 7,159 s on 32 vCPUs (AMD EPYC).", "a single point by r²SCAN at the final settings, and on a denser mesh with its density held, in VASP, 8 runs (108 to 109 atoms): 2,373 to 25,280 s each on 32 vCPUs (AMD EPYC, Intel Xeon).", "a search with the learned potential PET-MAD, 6 runs: 24 to 150 s each on 8 vCPUs (AMD EPYC).", "a single point by PBEsol at the final settings, in VASP, 6 runs (108 to 109 atoms): 699 to 5,430 s each on 32 vCPUs (AMD EPYC).", "a single point by RPBE at the final settings, in VASP, 6 runs (108 to 109 atoms): 749 to 7,650 s each on 32 vCPUs (AMD EPYC, Intel Xeon)."]}